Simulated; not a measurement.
{"material": "amorphous Nb₆₅Ti₃₅ oxide", "family": "optical oxide films and glasses", "design": {"base": "Nb", "second": "Ti", "second_percent": 35, "third": null, "third_percent": 0, "fourth": null, "fourth_percent": 0}, "nominal_atomic_percent": {"Nb": 19.55, "O": 69.92, "Ti": 10.53}, "method": "One cell of this glass, which learned potentials quenched from the melt and DFT then relaxed. One cell's values scatter about the glass's. Springs kept the hot anions from pairing. So fast a quench leaves more disorder than a real glass has, and the composition may really crystallise or unmix. VASP then calculated the cells in r²SCAN+rVV10 at one k-point, without spin. A cell counts as relaxed if no force is over 0.15 eV/Å. A learned potential proposes how the ions follow a strain or a field, and directions in which it slides are pinned. That can leave one cell's modulus a fifth too high. The moduli are Voigt's averages, an upper bound. Neighbours are counted within 1.32 times the cation's usual distance to its three nearest anions, and their means are over the cations. The mean bond length averages each kind of bond's median. The formation energy is from the elements' crystals and molecules, whose runs had their own cutoff and k-meshes, with no correction. The electrons' responses are plain r²SCAN's. The spectrum is of independent electrons on a finer mesh, with the empty bands raised by HSE06's shift. Tauc's line is fitted where α is 30,000 to 200,000 per cm, and no gap is given where it ends well below the cells' lowest transitions. The index is at 633 nm, from ε∞ in a finite field, with that spectrum's dispersion.", "check_against_measurements": {"summary": "Against measurements on dense films and bulk glasses of oxides and oxynitrides, this method's mean error, and its root-mean-square error in a change, were: density 1% low and 5% (45 cases); Young's modulus 18% low and 21% (29 cases); index 1% high and 3% (34 cases); dielectric constant κ 3% low and 37% (76 cases); Tauc gap 13% low and 23% (31 cases, and 1 with no value). Over amorphous materials of all sorts, they were 1% high and 2% for 50 bond lengths, and 1% high and 13% for 53 coordination numbers. No formation energy or thermal conductivity was compared.", "properties": {"density": {"bar": "met", "least_change_taken_as_resolved": "12%"}, "Young's modulus": {"bar": "missed, with an error in a change of 21% (23% among films), against a bar of 11% and 64% for predicting no change", "least_change_taken_as_resolved": "26%"}, "refractive index": {"bar": "missed, with an error in a change of 4.1% among films, against a bar of 3.5% and 19% for predicting no change", "least_change_taken_as_resolved": "7%"}, "dielectric constant κ": {"bar": "missed, with an error in a change of 37% (45% among films), against a bar of 15% and 90% for predicting no change", "least_change_taken_as_resolved": "57%"}, "Tauc gap": {"bar": "missed, with an error in a change of 23%, against a bar of 9% and 39% for predicting no change", "least_change_taken_as_resolved": "26%"}, "mean bond length": {"bar": "missed, with an error in a change of 2.7% among films, against a bar of 2% and 22% for predicting no change", "least_change_taken_as_resolved": "4%"}, "mean coordination number": {"bar": "missed, with an error in a change of 13% (15% among films), against a bar of 10% and 69% for predicting no change", "least_change_taken_as_resolved": "17%"}}}, "atoms_in_the_cell": {"Nb": 20, "O": 72, "Ti": 11}, "density_g_per_cm3": 4.115, "youngs_modulus_gpa": 66.127, "mean_coordination": 5.419, "mean_bond_length_angstrom": 1.944, "formation_energy_ev_per_atom": -2.988, "static_dielectric_constant": 23.066, "refractive_index": 2.211, "tauc_gap_ev": 4.244, "bulk_modulus_gpa": 50.894, "shear_modulus_gpa": 25.761, "electronic_dielectric_constant": 4.626, "hse06_gap_between_levels_at_gamma_ev": 4.207, "failures": [], "structure_from_the_learned_potential": {"cubic_cell_side_angstrom": 11.228, "positions_angstrom": {"Nb": [[10.202, 4.073, 8.767], [3.554, 2.73, 6.05], [2.574, 9.501, 4.231], [5.66, 6.005, 1.416], [7.992, 9.634, 2.091], [10.954, 8.35, 0.577], [2.023, 6.594, 1.891], [1.191, 0.534, 10.794], [5.717, 9.48, 4.885], [4.086, 9.512, 7.843], [7.425, 0.638, 0.17], [5.478, 5.794, 5.095], [0.185, 10.984, 2.838], [1.424, 3.106, 1.604], [6.153, 1.782, 4.688], [9.387, 7.709, 8.529], [1.894, 5.776, 5.736], [1.194, 0.182, 7.514], [10.633, 6.238, 3.858], [7.775, 4.262, 11.019]], "O": [[7.885, 2.607, 4.666], [3.759, 5.946, 1.488], [0.404, 10.077, 0.827], [7.257, 5.032, 5.639], [4.282, 1.218, 5.243], [9.312, 4.935, 3.782], [1.349, 2.543, 10.891], [1.535, 7.75, 5.604], [2.613, 8.069, 2.941], [10.543, 8.286, 10.042], [3.164, 4.894, 9.786], [2.875, 11.111, 10.96], [2.127, 3.767, 5.263], [5.945, 5.713, 3.235], [10.432, 3.05, 5.762], [3.808, 7.716, 8.187], [2.571, 5.661, 7.374], [7.617, 5.732, 0.874], [9.056, 0.295, 10.626], [3.795, 9.361, 5.849], [8.904, 4.295, 7.254], [6.608, 0.001, 4.609], [1.26, 10.233, 5.859], [0.544, 9.288, 3.753], [11.094, 0.894, 4.228], [11.212, 5.598, 5.655], [9.111, 8.4, 1.185], [3.203, 2.812, 1.967], [4.482, 9.694, 3.565], [4.429, 0.28, 8.3], [7.216, 4.572, 9.284], [0.573, 1.176, 1.431], [0.529, 3.181, 3.233], [2.313, 9.93, 8.173], [7.903, 8.158, 9.674], [5.378, 6.673, 10.028], [1.787, 1.55, 6.26], [7.018, 9.884, 0.346], [7.962, 6.944, 7.446], [5.189, 9.437, 9.56], [5.894, 7.585, 5.35], [2.21, 11.036, 3.292], [9.649, 4.301, 10.6], [8.137, 10.986, 8.054], [9.542, 2.284, 8.853], [10.318, 8.731, 7.237], [1.928, 1.299, 8.944], [3.609, 3.046, 7.852], [10.192, 6.065, 8.672], [7.699, 2.53, 0.49], [0.755, 3.809, 8.588], [5.316, 0.899, 0.676], [3.956, 2.421, 10.46], [5.688, 2.361, 2.927], [1.35, 5.836, 3.6], [5.899, 9.981, 6.86], [9.972, 7.753, 4.66], [5.678, 4.152, 0.593], [5.915, 7.785, 1.078], [7.131, 8.922, 3.545], [9.662, 10.363, 2.77], [3.663, 6.046, 4.901], [10.64, 0.442, 7.18], [0.104, 10.975, 9.442], [7.667, 0.315, 2.01], [4.994, 3.688, 5.261], [1.515, 7.556, 0.37], [1.285, 4.843, 1.102], [6.373, 0.877, 9.69], [6.42, 1.749, 6.747], [5.396, 5.544, 7.313], [11.045, 6.96, 2.068]], "Ti": [[4.44, 0.749, 10.152], [4.216, 6.04, 8.73], [4.916, 2.58, 1.294], [6.284, 8.348, 10.474], [8.845, 3.953, 5.303], [0.587, 2.438, 4.949], [6.4, 0.36, 7.816], [2.509, 3.299, 9.378], [0.062, 8.776, 5.633], [9.592, 0.49, 8.77], [7.284, 5.33, 7.528]]}}, "structure_relaxed_by_dft": {"cubic_cell_side_angstrom": 11.258, "positions_angstrom": {"Nb": [[10.226, 4.082, 8.797], [3.568, 2.75, 6.081], [2.569, 9.543, 4.247], [5.677, 6.038, 1.419], [8.0, 9.649, 2.094], [10.984, 8.381, 0.584], [2.023, 6.623, 1.913], [1.183, 0.536, 10.822], [5.726, 9.505, 4.897], [4.096, 9.543, 7.86], [7.443, 0.622, 0.156], [5.499, 5.801, 5.1], [0.172, 11.024, 2.846], [1.484, 3.102, 1.607], [6.15, 1.811, 4.691], [9.394, 7.738, 8.557], [1.899, 5.806, 5.748], [1.193, 0.176, 7.54], [10.665, 6.256, 3.868], [7.788, 4.264, 11.046]], "O": [[7.898, 2.603, 4.707], [3.782, 6.022, 1.526], [0.391, 10.12, 0.815], [7.278, 5.041, 5.659], [4.268, 1.241, 5.242], [9.365, 4.925, 3.81], [1.37, 2.551, 10.935], [1.542, 7.789, 5.606], [2.59, 8.095, 2.977], [10.542, 8.287, 10.085], [3.201, 4.902, 9.799], [2.859, 11.143, 10.987], [2.136, 3.785, 5.322], [5.972, 5.726, 3.239], [10.476, 3.062, 5.771], [3.86, 7.744, 8.192], [2.602, 5.705, 7.383], [7.639, 5.756, 0.837], [9.097, 0.356, 10.649], [3.801, 9.432, 5.861], [8.933, 4.305, 7.267], [6.572, 0.015, 4.626], [1.263, 10.265, 5.862], [0.535, 9.331, 3.755], [11.121, 0.883, 4.259], [11.248, 5.624, 5.686], [9.14, 8.425, 1.207], [3.28, 2.82, 1.925], [4.49, 9.705, 3.57], [4.439, 0.277, 8.32], [7.228, 4.566, 9.31], [0.592, 1.189, 1.437], [0.627, 3.156, 3.263], [2.312, 9.96, 8.189], [7.894, 8.21, 9.666], [5.399, 6.709, 10.048], [1.807, 1.548, 6.29], [7.062, 9.913, 0.323], [7.994, 6.939, 7.469], [5.16, 9.493, 9.621], [5.877, 7.599, 5.376], [2.211, 11.083, 3.306], [9.66, 4.23, 10.64], [8.165, 11.012, 8.066], [9.588, 2.283, 8.81], [10.345, 8.73, 7.256], [1.909, 1.312, 8.971], [3.607, 3.056, 7.889], [10.167, 6.07, 8.728], [7.565, 2.534, 0.502], [0.757, 3.831, 8.641], [5.331, 0.863, 0.668], [3.986, 2.394, 10.474], [5.728, 2.366, 2.916], [1.341, 5.848, 3.622], [5.91, 9.992, 6.895], [10.013, 7.776, 4.666], [5.657, 4.216, 0.58], [5.972, 7.824, 1.081], [7.146, 8.964, 3.579], [9.681, 10.405, 2.744], [3.678, 6.022, 4.904], [10.666, 0.397, 7.178], [0.1, 10.998, 9.454], [7.684, 0.3, 2.011], [5.031, 3.689, 5.279], [1.516, 7.595, 0.388], [1.33, 4.849, 1.138], [6.392, 0.863, 9.705], [6.403, 1.757, 6.776], [5.416, 5.553, 7.33], [11.079, 6.986, 2.081]], "Ti": [[4.462, 0.712, 10.187], [4.243, 6.053, 8.743], [4.993, 2.583, 1.261], [6.281, 8.383, 10.498], [8.875, 3.948, 5.328], [0.608, 2.425, 4.977], [6.416, 0.357, 7.827], [2.524, 3.298, 9.414], [0.06, 8.814, 5.655], [9.62, 0.488, 8.776], [7.308, 5.324, 7.552]]}}, "run_times": ["melt and quench on the learned potential PET-MAD-S 1.6 (with VASP's single points, to correct its pressure), 5 runs (100 to 103 atoms): 4,369 to 9,290 s each on 4 vCPUs (AMD EPYC, Intel Xeon).", "r²SCAN+rVV10 relaxation in VASP, 6 runs (100 to 103 atoms): 605 to 2,819 s each on 16 vCPUs (AMD EPYC, Intel Xeon).", "r²SCAN response to a field in VASP, 4 runs (100 to 103 atoms): 2,321 to 4,018 s each on 16 vCPUs (AMD EPYC, Intel Xeon).", "r²SCAN response to a field in VASP (again, by damped steps, as the Born charges had missed their sum rule), 2 runs (103 atoms): 5,253 to 7,002 s each on 16 vCPUs (AMD EPYC).", "r²SCAN+rVV10 force constants in VASP, 4 runs (100 to 103 atoms): 694 to 1,014 s each on 16 vCPUs (AMD EPYC, Intel Xeon).", "r²SCAN+rVV10 elastic constants in VASP, 6 runs (100 to 103 atoms): 1,095 to 3,212 s each on 16 vCPUs (AMD EPYC, Intel Xeon).", "HSE06 levels in VASP, 4 runs (100 to 103 atoms): 288 to 528 s each on 16 vCPUs (AMD EPYC, Intel Xeon).", "r²SCAN optical spectrum in VASP, 4 runs (100 to 103 atoms): 753 to 1,361 s each on 16 vCPUs (AMD EPYC, Intel Xeon).", "melt and quench on the learned potential PET-MAD-S 1.6 (103 atoms): 4,792 s on 4 vCPUs (Intel Xeon).", "r²SCAN response to a field in VASP (again, by damped steps, as the Born charges had missed their sum rule), with no result: 7,841 s on 16 vCPUs (AMD EPYC)."]}